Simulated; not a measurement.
{"formula": "NpSnCl5", "space_group": "P2_1/m", "property": "band gap", "method": {"name": "HSE06, without phonons or spin–orbit coupling", "program": "dft", "known_error": "We have no test on such magnets, and in our tests on four magnetic dioxides of actinides HSE06 missed the measured gap by 0.3 eV on average."}, "notes": ["Whether the gap is direct is judged in the zone of the magnetic cell, which is twice as large as the crystal's primitive cell and folds its bands.", "Spin–orbit coupling, which is left out, splits a partly filled f shell, and may change this gap markedly.", "The remaining notes are on the crystal's structure and ground state.", "A partly filled 5f shell has several states in r²SCAN, and a calculation can end in one that is up to 0.1 eV per atom above the lowest, with another gap and another ranking of the magnetic orders.", "The ground state's moments on neptunium are the spins alone, without the orbital moments that spin–orbit coupling brings. The real moments on neptunium, and their order, may be quite different, or they may vanish.", "r²SCAN puts the filled 5f levels of neptunium too high and the empty ones too low, so the real gap may be much wider than r²SCAN's, as it was by 1.5 to 2 eV in our tests of three dioxides.", "r²SCAN+rVV10 can choose the wrong magnetic order, or give one to a crystal that really has none."], "structure": {"cell": {"a": 7.155, "b": 4.271, "c": 12.705, "beta": 88.49}, "sites": [["Np", "2e", 0.0757, 0.25, 0.155], ["Sn", "2e", 0.5738, 0.25, 0.64], ["Cl", "2e", 0.1383, 0.25, 0.7752], ["Cl", "2e", 0.1465, 0.25, 0.3727], ["Cl", "2e", 0.4473, 0.25, 0.1704], ["Cl", "2e", 0.6557, 0.25, 0.4328], ["Cl", "2e", 0.817, 0.25, 0.9827]], "relaxed_in": "r²SCAN+rVV10", "starting_structure": "a calculated one from the Alexandria database"}, "values": {"band_gap_eV": 3.01, "gap_type": "direct", "least_direct_gap_eV": 3.01, "band_gap_with_spin_orbit_eV": null}, "ground_state": {"method": "r²SCAN+rVV10", "program": "dft", "energy_above_hull_meV_per_atom": 86, "band_gap_eV": 1.8, "band_gap_with_spin_orbit_eV": 1.48, "magnetic_order": "antiferromagnetic"}, "notes_on_the_results": {"notes": ["HSE06 with spin–orbit coupling isn't set up here for magnets. The change that the coupling makes in r²SCAN+rVV10 would leave a gap of 2.69 eV, but what it does to this partly filled shell there needn't hold in HSE06."]}, "run_times": {"this_property": ["HSE06 single point with band energies, 2 runs (28 atoms, 12 k-points, bands at 7 k-points, spin-polarised): 25 to 26 min each on 32 vCPUs (Intel Xeon).", "PBEsol+U single point, 2 runs (28 atoms, 4 k-points, spin-polarised): 38 s to 1.7 min each on 4 vCPUs (Intel Xeon).", "PBEsol+U search for the lowest filling of the orbitals (28 atoms, 4 k-points, spin-polarised, light settings): 3.4 min on 4 vCPUs (Intel Xeon).", "Together these used 27 vCPU-hours."]}}